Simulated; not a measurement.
{"property": "the formation energy and dipole of a step, from a vicinal face", "crystal": "fcc Al", "terrace": "(100)", "step": "the step along [010]", "vicinal_face": "(301)", "PBEsol_sizes_ang": {"terraces' width": 6.02, "step's period": 4.02, "step's height": 2.01}, "series": ["The step along [010] on Al(100), by the terraces' width", "The step along [010] between (100) terraces, on the (301) faces of fcc crystals, by the crystal"], "method": "Plane-wave PAW DFT in VASP 6.6.1, in r²SCAN+rVV10, PBEsol, RPBE and LDA, with the dataset Al (made for PBE), a cutoff of 400 eV and 0.6 eV of first-order Methfessel–Paxton smearing, from which the energies are extrapolated to none. In rVV10, b is 11.95. PBEsol relaxed the atoms, keeping their symmetry, until no force passed 0.006 eV/Å, with rough real-space projectors and 98 k-points in the whole zone. Each method's energy is a single point on that structure, stretched to the method's own bulk lattice, on 288 k-points in PBEsol and as dense a mesh in the others. Each slab's energy includes a small correction for the truncation of its Ewald sum. The runs have no spin. There is no spin–orbit, zero-point or thermal term. No reconstruction was tried, though some real faces and edges have one.", "definitions": "A vicinal face is a regular staircase of terraces and steps, each one layer high. The step's energy is the face's energy less that of its terraces, for each period or length of step, so it includes the steps' interaction at this spacing. The terraces' part is read from a straight line through the energies of relaxed flat slabs of 7 to 19 layers, whose single points have 1600 k-points, at as many Al atoms for the area projected on the terrace. That fit, and the mean that gives the terrace's work function, weight the thicker slabs more. The dipole is the fall in the work function from the flat terrace's, times the face's area for each period of step and the vacuum's permittivity, and is positive with its positive end outward. Each slab was cut from the bulk crystal with a centre of inversion, so that its two faces are alike, and no atom is held. Lengths are in Å, and atoms are listed from the outermost in. Neighbours are those within 3.41 Å as cut. An atom's move and the mean change in its distances to them are from the slab as cut.", "known_errors": "This method missed our check against 13 measured step energies, some of which are free energies at high temperature. r²SCAN+rVV10's median error was 17% (PBEsol 11%, LDA 14%, RPBE 41%), within our mark of 20%, but only 61% of clearly different pairs came in the right order, where we asked for 80%. Its eight values on Cu, Ag, Pt and Pb were all within 20%, and two on TiN(100) within 31%. On Nb(110) it was five times the measured value, whose surface probably held oxygen. Its dipoles were 28% under the measured one on Cu(111), and 76% under on Pt(111). In PBEsol tests, steps' energies on Cu(111), Cu(100), Ru(0001), Mo(110) and Ir(111) stayed within ±1.5% in slabs 16 to 24 Å thick. Al's were up to 17% higher at 18 Å than at 24 Å with a denser k-mesh and wider smearing, and their dipoles were up to 3.5 times as large, or of the other sign. From 24 to 36 Å, four of Al's then stayed within ±3%, though their dipoles still moved by 10 to 28%. One on Ir(110) varied by ±9% from 18 to 30 Å, one on Pb(100) by ±10% from 18 to 24 Å, and one on Pb(111) by ±13% from 18 to 36 Å. On wide terraces of Cu and Ag, a k-mesh 1.7 times as dense each way moved them by 1 to 3%. Relaxing in each method moved those on Cu, Ru, Mo and TiN(100) by at most 0.5%. None of 13 steps found a lower structure when shaken in a cell twice as long.", "step_energy_meV_per_period": {"r²SCAN+rVV10": 248, "PBEsol": 243, "RPBE": 190, "LDA": 237}, "step_energy_meV_per_ang": {"r²SCAN+rVV10": 62.3, "PBEsol": 60.4, "RPBE": 46.8, "LDA": 59.4}, "changes_in_PBEsol's_energy_per_period_in_numerical_checks": {"a slab about 18 Å thick in place of 24": "-4 meV (2%)", "a k-mesh about 1.25 times as coarse each way": "+1 meV (0%)", "the two flat slabs of the nearest thicknesses in place of the line through all": "+0 meV (0%)"}, "vicinal_face's_surface_energy_J_per_m2": {"r²SCAN+rVV10": 1.343, "PBEsol": 1.196, "RPBE": 0.943, "LDA": 1.197}, "vicinal_face's_work_function_eV": {"r²SCAN+rVV10": 4.35, "PBEsol": 4.26, "RPBE": 4.15, "LDA": 4.37}, "change_in_PBEsol's_dipole_on_the_thinner_slab": "+0.005 debye (13%)", "in_PBEsol": {"missing_neighbours_per_period_beyond_the_terraces'": 2.0, "estimate_from_the_terrace's_energy_and_square_roots_of_neighbour_counts_meV_per_period": 309, "fall_in_the_step's_energy_by_relaxation_meV_per_period": 42, "slab": {"face": "(301)", "atoms": {"Al": 36}, "thickness_in_the_terrace's_layers": 12.0, "cell_ang": [[4.016, 0.0, 0.0], [0.0, 6.35, 0.0], [0.0, 0.0, 34.2]], "upper_face's_atoms_that_lack_neighbours": ["Al at 1.00 1.52 28.09; 6 neighbours; moved by +0.00 -0.07 -0.12; bonds -2.4%", "Al at 3.01 6.02 27.61; 8 neighbours; moved by +0.00 -0.01 +0.03; bonds -0.2%", "Al at 1.00 4.10 27.06; 9 neighbours; moved by +0.00 -0.03 +0.12; bonds +0.9%", "Al at 3.01 2.22 26.30; 11 neighbours; moved by +0.00 +0.00 -0.01; bonds -0.2%"]}}, "terrace's_surface_energy_J_per_m2": {"r²SCAN+rVV10": 1.249, "PBEsol": 1.099, "RPBE": 0.871, "LDA": 1.103}, "terrace's_work_function_eV": {"r²SCAN+rVV10": 4.4, "PBEsol": 4.31, "RPBE": 4.2, "LDA": 4.42}, "bulk_lattices_ang": {"r²SCAN+rVV10": {"a": 3.983}, "PBEsol": {"a": 4.016}, "RPBE": {"a": 4.061}, "LDA": {"a": 3.99}}, "run_times": ["r²SCAN+rVV10 fit of a bulk lattice, in VASP (1 atoms): 88 s on 16 vCPUs (AMD EPYC).", "PBEsol fit of a bulk lattice, in VASP (1 atoms): 15 s on 16 vCPUs (AMD EPYC).", "RPBE fit of a bulk lattice, in VASP (1 atoms): 16 s on 16 vCPUs (Intel Xeon).", "LDA fit of a bulk lattice, in VASP (1 atoms): 16 s on 16 vCPUs (AMD EPYC).", "PBEsol relaxation of a slab, in VASP (36 atoms): 168 s on 32 vCPUs (Intel Xeon).", "r²SCAN+rVV10 single point of a slab, in VASP (36 atoms): 1,462 s on 32 vCPUs (AMD EPYC).", "PBEsol relaxation of a slab, in VASP, 14 runs (7 to 27 atoms): 78 to 549 s each on 16 vCPUs (AMD EPYC, Intel Xeon).", "r²SCAN+rVV10 single point of a slab, in VASP, 17 runs (7 to 19 atoms): 159 to 1,488 s each on 16 vCPUs (AMD EPYC, Intel Xeon).", "PBEsol single point of a slab, in VASP, 2 runs (36 atoms): 238 to 355 s each on 32 vCPUs (Intel Xeon).", "PBEsol single point of a slab, in VASP, 14 runs (7 to 27 atoms): 75 to 418 s each on 16 vCPUs (AMD EPYC, Intel Xeon).", "RPBE single point of a slab, in VASP (36 atoms): 977 s on 32 vCPUs (Intel Xeon).", "RPBE single point of a slab, in VASP, 13 runs (7 to 19 atoms): 56 to 582 s each on 16 vCPUs (AMD EPYC, Intel Xeon).", "LDA single point of a slab, in VASP (36 atoms): 426 s on 32 vCPUs (Intel Xeon).", "LDA single point of a slab, in VASP, 13 runs (7 to 19 atoms): 46 to 419 s each on 16 vCPUs (AMD EPYC, Intel Xeon)."]}